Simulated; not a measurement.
{"formula": "FeAsSe", "space_group": "Pmn2_1", "property": "magnetic ground state among collinear orders", "method": {"name": "r²SCAN", "program": "dft", "known_error": "On metals of V to Ni other than oxides and halides in our tests, it told rightly whether a magnet has a net moment or is an antiferromagnet in 82 of 96, made strong magnets' net moments 14% too large on average, and gave moments to 13 of 22 that have no magnetic order. Its competing phases and elements may have used any of our builds. Put on one zero, their energies agreed within 0.13 meV per atom in nine of ten, but about one magnetic run in fifty ended in another state."}, "notes": ["The moments are spins alone, and a site's is that within a sphere whose radius is about 0.4 of its atom's shortest bond.", "Plain r²SCAN's moments in the antiferromagnetic metals that we tested were about right where the measured ones are large, but 1 to 2 μB too high where those are about 2 μB or less. Plain r²SCAN also gives moments, small or large, to many metals that have no magnetic order."], "caution": "Some of these results are doubtful; see the notes after them.", "values": {"magnetic_order": "antiferromagnetic", "kind_of_order_is_decided_in_this_method": true, "net_moment_μB_per_formula_unit": 0.0, "site_moments_μB": {"Fe": [1.16, -1.16], "Se": [0.03, -0.03]}, "list_of_orders": [{"order": "the ground state's order (spins opposed in none of the Fe–Fe pairs at 3.34 Å, all at 4.19 Å and none at 4.96 Å)", "energy_meV_per_magnetic_atom": -26}, {"order": "spins opposed in none of the Fe–Fe pairs at 3.34 Å, half at 4.19 Å and none at 4.96 Å", "energy_meV_per_magnetic_atom": -20}, {"order": "spins opposed in none of the Fe–Fe pairs at 3.34 Å, half at 4.19 Å and all at 4.96 Å", "energy_meV_per_magnetic_atom": -12.9}, {"order": "parallel spins (0.9 μB on Fe)", "energy_meV_per_magnetic_atom": 0}, {"order": "spins opposed in all of the Fe–Fe pairs at 3.34 Å, half at 4.19 Å and none at 4.96 Å", "energy_meV_per_magnetic_atom": 56}]}, "structure": {"cell": {"a": 3.348, "b": 5.88, "c": 4.956}, "sites": [["Fe", "2a", 0, 0.2501, 0], ["As", "2a", 0, 0.6103, 0.2014], ["Se", "2a", 0, 0.8791, 0.8116]], "relaxed_in": "r²SCAN", "starting_structure": "a calculated one from the Open Quantum Materials Database"}, "ground_state": {"method": "r²SCAN", "program": "dft", "energy_above_hull_meV_per_atom": 50}, "notes_on_the_results": {"notes": ["By their coarse meshes of k-points, the list's energies can be several meV off.", "Spins are parallel out to 3.35 Å, and opposed in all of the Fe–Fe pairs at 4.19 Å and in none at 4.96 Å. The spins form alternating (010) layers, 2.9 Å apart.", "This is the lowest state found from 18 collinear starts. The list's distances and energies, per Fe, are from rougher runs with fewer k-points, on the structure relaxed from parallel spins. With the two compared states relaxed and with the full k-points, this state lies 26 meV per Fe below parallel spins. The list leaves out further states, from +29 up."]}}